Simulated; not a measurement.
{"formula": "RbSrBiCl6", "space_group": "P-31c", "property": "refractive index and optical absorption", "method": {"name": "r²SCAN+rVV10 by independent particles, moved to HSE06's gap, without excitons, local fields, phonons or spin–orbit coupling", "program": "dft", "known_error": "In our tests on 54 crystals with direct gaps over 1.2 eV, it missed the refractive index measured below the gap by 3% on average, while Abbe numbers were about a quarter too high, and absorption near the edge was often only half the measured."}, "notes": ["The onsets share the error of HSE06's gap. In our tests on 56 compounds of Tl, Pb or Bi, HSE06 without spin–orbit coupling missed the measured gap by 0.5 eV on average, and was usually too wide.", "The remaining notes are on the crystal's structure and ground state.", "Without spin–orbit coupling, the gap in r²SCAN+rVV10 of a compound of Pb, Bi or Po can be far wider than the real one, as it is in PbTe and Bi₂Te₃.", "With spin–orbit coupling a gap in r²SCAN+rVV10 is usually too narrow, so it needn't be nearer the real one than the gap without."], "caution": "Some of these results are doubtful; see the notes after them.", "values": {"refractive_index_at_long_wavelengths": 1.75, "electronic_permittivity": 3.07, "refractive_index_at_589_nm": 1.79, "refractive_index_at_589_nm_by_polarisation": {"across c": 1.8, "along c": 1.78}, "birefringence_at_long_wavelengths": 0.022, "birefringence_at_589_nm": 0.024, "abbe_number": 25, "onset_of_direct_absorption_at_1_per_μm_eV": 5.36, "onset_above_band_gap_eV": 0.06, "onset_of_direct_absorption_at_10_per_μm_eV": 5.36, "direct_absorption_at_589_nm_per_μm": 0, "efficiency_of_an_ideal_solar_cell_0.5_μm_thick_by_direct_absorption_percent": 0.0}, "structure": {"cell": {"a": 7.381, "c": 13.163}, "sites": [["Rb", "2b", 0, 0, 0], ["Sr", "2c", "1/3", "2/3", 0.25], ["Bi", "2d", "2/3", "1/3", 0.25], ["Cl", "12i", 0.0171, 0.3795, 0.632]], "relaxed_in": "r²SCAN+rVV10", "starting_structure": "a calculated one from the Alexandria database"}, "ground_state": {"method": "r²SCAN+rVV10", "program": "dft", "energy_above_hull_meV_per_atom": 54, "magnetic_order": "none"}, "notes_on_the_results": {"notes": ["Every transition is moved up by 0.56 eV, which makes the least direct gap 5.36 eV, as in HSE06. The band gap in HSE06 is 5.30 eV, and without phonons nothing is absorbed between the two.", "The transition across r²SCAN+rVV10's least direct gap, at Γ, is allowed: its Kane energy 2|p|²/m is 1.43 eV, as a mean over polarisations (0.00 across c and 4.3 along c).", "Up to 12 eV, the mean ε₂, smoothed by 0.1 eV, has peaks of 8.2 at 5.5 eV, 8.7 at 6.8 eV, 2.9 at 8.6 eV and 3.0 at 10.5 eV.", "Spin–orbit coupling, which is left out, narrows the least direct gap by 1.29 eV, and may move the onsets by as much."]}, "run_times": {"this_property": ["HSE06 single point with band energies (18 atoms, 12 k-points, bands at 4 k-points): 57 s on 16 vCPUs (Intel Xeon).", "r²SCAN+rVV10 single point with independent-particle optics (18 atoms, 48 k-points, 192 bands, k·p interpolation between the k-points): 2.2 min on 4 vCPUs (Intel Xeon).", "r²SCAN+rVV10 single point with independent-particle optics (18 atoms, 48 k-points, 1 k-point for the optics, 67 empty bands): 72 s on 4 vCPUs (Intel Xeon).", "Together these used 29 vCPU-minutes."]}}